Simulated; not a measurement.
{"formula": "InSnSe", "space_group": "P-3m1", "property": "optical response and colour of a metal", "method": {"name": "r²SCAN+rVV10", "program": "dft", "known_error": "In our tests on 21 metals, its reflectance near 633 nm missed the measured one by 4 percentage points in the median, but by 19 to 28 in copper, TiN and AuAl₂, and in an earlier test by 38 in VN."}, "notes": ["The spectrum is that of independent particles, without local fields or spin–orbit coupling. The free electrons' damping isn't calculated, but taken as 0.1 eV. The transitions between bands are smeared by 0.1 eV, and their lifetimes, which would smooth peaks and dips, are left out.", "A reflectance is a flat surface's at normal incidence, and the colour is that of its mirror reflection in daylight. They and ε are means over polarisations. The film is free-standing and has that mean ε, and the sunlight is AM1.5G. The sphere is far smaller than the wavelength, and a value for a range is a mean over photon energy.", "Local fields would change ε most for light polarised perpendicular to its layers."], "caution": "Some of these results are doubtful; see the notes after them.", "values": {"unscreened_plasma_energy_of_free_electrons_eV": null, "polarisation_of_plasmon_and_onset": "none, as they are those of the mean ε", "lowest_plasmon_eV": null, "interband_onset_eV": null, "reflectance_percent": {"450 nm": 42, "550 nm": 38, "633 nm": 35, "650 nm": 34}, "permittivity_at_633_nm": {"ε1": 15, "ε2": 2.9}, "interband_ε2": {"0.5 eV": 0.68, "0.75 eV": 1.1, "1 eV": 1.8, "1.25 eV": 1.9, "1.5 eV": 1.8, "2 eV": 3.3, "3 eV": 12, "5 eV": 11}, "colour_CIELAB": {"L*": 68, "a*": -2, "b*": -4, "C*": 5}, "sunlight_absorbed_by_an_opaque_piece_percent": 67, "daylight_through_a_10_nm_film_percent": 41, "width_of_hyperbolic_range_eV": 0.0, "absorption_of_a_small_sphere_in_water_um2_per_um3": {"400 to 700 nm": 7.0, "700 to 1350 nm": 1.2}, "mean_interband_ε2_from_800_to_2500_nm": 1.5}, "structure": {"cell": {"a": 4.276, "c": 11.943}, "sites": [["In", "2d", "1/3", "2/3", 0.2177], ["Sn", "2d", "1/3", "2/3", 0.4517], ["Se", "2d", "1/3", "2/3", 0.8747]], "relaxed_in": "r²SCAN+rVV10", "starting_structure": "a calculated one from the Alexandria database"}, "ground_state": {"method": "r²SCAN+rVV10", "program": "dft", "energy_above_hull_meV_per_atom": 86, "magnetic_order": "none"}, "notes_on_the_results": {"notes": ["In this method it is a semimetal, whose few free carriers depend on how the Fermi level is smeared. Their plasma energy comes out about 1.2 eV (1.2 across c and 1.1 along c), which is too rough to count as a value, and the plasmon gets none either.", "Up to 8 eV, the mean ε₂ of the transitions between bands has local peaks of 15 at 2.7 eV and 14 at 4.1 eV. It is already over 1 at 0.3 eV, the lowest energy that is looked at, so no onset is given. But it falls under 1 higher up. Counting only energies below 5 eV, it stays there longest from 0.47 eV, and that stretch ends at 0.74 eV.", "At 633 nm, depending on the polarisation, it reflects 34% across c and 37% along c, a contrast of 3 points.", "The absorption of a small sphere of it in water has no strong, clear peak between 0.5 and 5 eV, but rises to 50 μm² per μm³ by 5 eV. The sphere's plasmon needs ε₁ near −3.5 and a small ε₂.", "From 3.93 eV to 4.51 eV, ε₁ is negative for one polarisation and positive for another, and that is the widest of several such stretches. But to count as hyperbolic it has to be larger in size than ε₂ in both, and no such range is 0.05 eV wide. Within that stretch it comes nearest at 4.24 eV, where ε is 4.3 + 16i across c and −1.6 + 9.8i along c."]}, "run_times": {"this_property": ["r²SCAN+rVV10 single point with independent-particle optics (6 atoms, 400 k-points, 52 empty bands, k·p interpolation between the k-points): 30 min on 4 vCPUs (AMD EPYC)."]}}